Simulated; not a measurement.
{"material": "β-Al₀.₅Ga₁.₅O₃/β-Al₀.₇₅In₀.₂₅GaO₃ on β-Ga₂O₃(001)", "family": "junctions of β-Ga₂O₃'s alloys", "design": {"substrate": "beta-Ga2O3", "face": "001", "first": "beta-Al0.5Ga1.5O3", "second": "beta-Al0.75In0.25GaO3"}, "junction": "β-Al₀.₅Ga₁.₅O₃/β-Al₀.₇₅In₀.₂₅GaO₃ on β-Ga₂O₃(001)", "structure": "β-gallia", "substrate": "β-Ga₂O₃", "face": "(001)", "method": {"program": "dft", "version": "0.2.0 for most permittivities and relaxations of superlattices", "settings": "PAW at 520 eV. Each layer is relaxed in r²SCAN as a strained bulk crystal. Its band edges are those of a dielectric-dependent hybrid, which is PBE0 with its share of exact exchange set once to the inverse of the layer's electronic permittivity in r²SCAN. r²SCAN adds the shifts from a finer k-mesh and from spin–orbit coupling. The potentials at the atoms of an r²SCAN superlattice line up the two layers, whose middles are held while the interfaces relax, and the barriers are the mean of its two interfaces'."}, "check_against_measurements": {"summary": "The barrier for electrons was compared with 10 measured junctions of β-(Al,Ga)₂O₃ on β-Ga₂O₃ (Bhuiyan et al., 2020, 2021 and 2023; Wakabayashi et al., 2018), each a valence offset from photoemission plus measured gaps, with up to 52% Al, which was rounded to eighths. Its mean error was 0.07 eV in a value and 0.12 eV in a change between two junctions, but nine of the ten come from one laboratory and are uncertain by 0.15 to 0.2 eV, and four are on (100), which isn't offered here since its calculated value depends by up to 0.2 eV on where the alloy's cell is cut. The barrier for holes, on which the type of alignment rests, failed its check, and the face's effect, alloys with In or more Al, other substrates and the gaps are unchecked.", "properties": {"barrier for electrons": {"bar": "met", "least_change_taken_as_resolved": "0.2 eV"}}, "failed": {"barrier for holes": "an error in a change of 0.133 eV, against a bar of 0.06 and 0.125 for predicting no change"}}, "warnings": "An alloy is one small ordered cell, the interfaces are undoped, and the atoms don't vibrate. Whether a layer could be grown, or would relax its strain, separate or take another structure, is untested.", "definitions": "The barrier for electrons is the second layer's conduction edge less the first's, and that for holes is the first's valence edge less the second's. Of the four methods, the last is the result, and the only one that the check against measurements speaks of. The substrate only sets the lattice in the plane. Strain is positive under tension, against a lattice that in an alloy is interpolated linearly between calculated ones.", "barriers_from_the_first_layer_into_the_second_eV": {"r²SCAN": {"electrons": 0.059, "holes": 0.009}, "HSE06": {"electrons": 0.031, "holes": 0.014}, "dielectric-dependent hybrid": {"electrons": 0.052, "holes": 0.053}, "that hybrid with spin–orbit coupling": {"electrons": 0.052, "holes": 0.054}}, "calculated_alignment": "between straddling and staggered, as one barrier is under 0.1 eV", "layers": [{"material": "β-Al₀.₅Ga₁.₅O₃", "is_an_ordered_model_of_an_alloy": true, "strains_along_the_cell_vectors_in_the_plane_percent": [0.92, 1.06], "principal_strains_in_the_plane_percent": [0.92, 1.06], "strain_along_the_growth_percent": -0.59, "mean_bonds_A": {"Al–O": 1.951, "Ga–O": 1.999, "Ga–O in tetrahedra": 1.849}, "electronic_permittivity_r2scan": 3.57, "share_of_exact_exchange": 0.28, "orbitals_of_the_edges_r2scan": {"valence": {"O 2p": 0.985, "Ga 3d": 0.01}, "conduction": {"O 2s": 0.305, "O 2p": 0.045, "Al 3s": 0.077, "Ga 4s": 0.563, "Ga 4p": 0.009}}, "gap_eV": {"r²SCAN": 3.231, "HSE06": 4.358, "dielectric-dependent hybrid": 5.39, "that hybrid with spin–orbit coupling": 5.391}, "structure_before_relaxing_A": {"symbols": ["O", "O", "O", "O", "O", "O", "O", "O", "O", "O", "O", "O", "Al", "Ga", "Al", "Ga", "Ga", "Ga", "Ga", "Ga"], "cell": [[12.254, 0.0, 0.0], [0.0, 3.039, 0.0], [-1.37286, 0.0, 5.559952]], "positions": [[1.870895, 0.0, 0.611595], [7.997895, 1.5195, 0.611595], [5.725159, 0.0, 1.428908], [11.852159, 1.5195, 1.428908], [9.534118, 0.0, 2.429699], [3.407118, 1.5195, 2.429699], [1.347022, 0.0, 3.130253], [7.474022, 1.5195, 3.130253], [5.155981, 0.0, 4.131044], [-0.971019, 1.5195, 4.131044], [9.010245, 0.0, 4.948357], [2.883245, 1.5195, 4.948357], [7.656562, 0.0, 1.745825], [1.529562, 1.5195, 1.745825], [3.224578, 0.0, 3.814127], [9.351578, 1.5195, 3.814127], [10.869704, 0.0, 1.13979], [4.742704, 1.5195, 1.13979], [0.011436, 0.0, 4.420162], [6.138436, 1.5195, 4.420162]]}, "structure_after_relaxing_A": {"symbols": ["O", "O", "O", "O", "O", "O", "O", "O", "O", "O", "O", "O", "Al", "Ga", "Al", "Ga", "Ga", "Ga", "Ga", "Ga"], "cell": [[12.254, 0.0, 0.0], [0.0, 3.039, 0.0], [-1.407166, 0.0, 5.559768]], "positions": [[1.867598, 0.0, 0.611513], [7.915842, 1.5195, 0.636175], [5.770689, 0.0, 1.440242], [11.859585, 1.5195, 1.445513], [9.446113, -0.0, 2.381361], [3.41795, 1.5195, 2.460715], [1.400721, 0.0, 3.178407], [7.428883, 1.5195, 3.099052], [5.076145, -0.0, 4.119525], [-1.012752, 1.5195, 4.114254], [8.979236, -0.0, 4.948254], [2.930992, 1.5195, 4.923593], [7.609918, -0.0, 1.73803], [1.535847, 1.5195, 1.765128], [3.236915, 0.0, 3.821738], [9.310986, 1.5195, 3.79464], [10.857076, 0.0, 1.156322], [4.765318, 1.5195, 1.150138], [-0.010243, 0.0, 4.403445], [6.081516, 1.5195, 4.40963]]}}, {"material": "β-Al₀.₇₅In₀.₂₅GaO₃", "is_an_ordered_model_of_an_alloy": true, "strains_along_the_cell_vectors_in_the_plane_percent": [-0.11, 0.07], "principal_strains_in_the_plane_percent": [-0.11, 0.07], "strain_along_the_growth_percent": 0.21, "mean_bonds_A": {"In–O": 2.134, "Al–O": 1.952, "Ga–O in tetrahedra": 1.848}, "electronic_permittivity_r2scan": 3.5, "share_of_exact_exchange": 0.286, "orbitals_of_the_edges_r2scan": {"valence": {"O 2p": 0.982, "Ga 3d": 0.009}, "conduction": {"O 2s": 0.293, "O 2p": 0.071, "In 5s": 0.152, "Al 3s": 0.125, "Ga 4s": 0.345, "Ga 4p": 0.008}}, "gap_eV": {"r²SCAN": 3.299, "HSE06": 4.403, "dielectric-dependent hybrid": 5.495, "that hybrid with spin–orbit coupling": 5.496}, "structure_before_relaxing_A": {"symbols": ["O", "O", "O", "O", "O", "O", "O", "O", "O", "O", "O", "O", "In", "Al", "Al", "Al", "Ga", "Ga", "Ga", "Ga"], "cell": [[12.254, 0.0, 0.0], [0.0, 3.039, 0.0], [-1.343293, 0.0, 5.632885]], "positions": [[1.874148, 0.0, 0.619617], [8.001148, 1.5195, 0.619617], [5.732758, 0.0, 1.447651], [11.859758, 1.5195, 1.447651], [9.547039, 0.0, 2.461571], [3.420039, 1.5195, 2.461571], [1.363668, 0.0, 3.171314], [7.490668, 1.5195, 3.171314], [5.177949, 0.0, 4.185233], [-0.949051, 1.5195, 4.185233], [9.036559, 0.0, 5.013267], [2.909559, 1.5195, 5.013267], [7.665846, 0.0, 1.768726], [1.538846, 1.5195, 1.768726], [3.244861, 0.0, 3.864159], [9.371861, 1.5195, 3.864159], [10.875765, 0.0, 1.154741], [4.748765, 1.5195, 1.154741], [0.034942, 0.0, 4.478143], [6.161942, 1.5195, 4.478143]]}, "structure_after_relaxing_A": {"symbols": ["O", "O", "O", "O", "O", "O", "O", "O", "O", "O", "O", "O", "In", "Al", "Al", "Al", "Ga", "Ga", "Ga", "Ga"], "cell": [[12.254, 0.0, 0.0], [0.0, 3.039, 0.0], [-1.369982, 0.0, 5.64398]], "positions": [[1.860634, -0.0, 0.684577], [8.053417, 1.5195, 0.452719], [5.545358, 0.0, 1.35863], [11.956589, 1.5195, 1.500526], [9.674796, -0.0, 2.593518], [3.307702, 1.5195, 2.451292], [1.361342, 0.0, 3.170781], [7.562105, 1.5195, 3.339282], [5.035509, 0.0, 4.094743], [-0.94252, 1.5195, 4.248225], [9.186538, 0.0, 5.064156], [2.862041, 1.5195, 4.898845], [7.629882, -0.0, 1.793248], [1.511179, 1.5195, 1.809428], [3.173272, 0.0, 3.794444], [9.465097, 1.5195, 3.966608], [10.953146, -0.0, 1.218955], [4.554467, 1.5195, 1.057027], [0.052986, -0.0, 4.530886], [6.03664, 1.5195, 4.411907]]}}], "superlattice": {"thicknesses_A": {"β-Al₀.₅Ga₁.₅O₃": 13.9, "β-Al₀.₇₅In₀.₂₅GaO₃": 14.1}, "atoms_held": [1, 4, 7, 10, 13, 16, 19, 21, 23, 25, 26, 28, 31, 34, 37, 39, 41, 44, 46, 48, 51, 53, 54, 56, 58, 60, 63, 66, 69, 72, 75, 78, 80, 82, 85, 88, 91, 93, 95, 98], "structure_before_relaxing_A": {"symbols": ["O", "O", "O", "O", "O", "O", "O", "O", "O", "O", "O", "O", "O", "O", "O", "O", "O", "O", "O", "O", "O", "O", "O", "O", "O", "O", "O", "O", "O", "O", "Al", "Al", "Al", "Ga", "Ga", "Ga", "Al", "Al", "Ga", "Ga", "Ga", "Ga", "Ga", "Ga", "Ga", "Ga", "Ga", "Ga", "Ga", "Ga", "O", "O", "O", "O", "O", "O", "O", "O", "O", "O", "O", "O", "O", "O", "O", "O", "O", "O", "O", "O", "O", "O", "O", "O", "O", "O", "O", "O", "O", "O", "In", "In", "Al", "Al", "Al", "Al", "Al", "Al", "Al", "Al", "Ga", "Ga", "Ga", "Ga", "Ga", "Ga", "Ga", "Ga", "Ga", "Ga"], "cell": [[12.254, 0.0, 0.0], [0.0, 3.039, 0.0], [5.31113, 0.0, 28.00937]], "positions": [[1.867598, 0.0, 0.611513], [12.714432, 0.0, 6.171281], [11.307266, 0.0, 11.731049], [7.915842, 1.5195, 0.636175], [6.508676, 1.5195, 6.195943], [5.10151, 1.5195, 11.755711], [5.770689, 0.0, 1.440242], [4.363523, 0.0, 7.00001], [2.956357, 0.0, 12.559778], [11.859585, 1.5195, 1.445513], [10.452419, 1.5195, 7.005281], [9.045253, 1.5195, 12.565049], [9.446113, 0.0, 2.381361], [8.038947, 0.0, 7.941129], [6.631781, 0.0, 13.500897], [3.41795, 1.5195, 2.460715], [2.010784, 1.5195, 8.020483], [12.857618, 1.5195, 13.580251], [1.400721, 0.0, 3.178407], [12.247555, 0.0, 8.738175], [7.428883, 1.5195, 3.099052], [6.021717, 1.5195, 8.65882], [5.076145, 0.0, 4.119525], [3.668979, 0.0, 9.679293], [11.241248, 1.5195, 4.114254], [9.834082, 1.5195, 9.674022], [8.979236, 0.0, 4.948254], [7.57207, 0.0, 10.508022], [2.930992, 1.5195, 4.923593], [13.777826, 1.5195, 10.483361], [7.609918, 0.0, 1.73803], [6.202752, 0.0, 7.297798], [4.795586, 0.0, 12.857566], [1.535847, 1.5195, 1.765128], [12.382681, 1.5195, 7.324896], [10.975515, 1.5195, 12.884664], [3.236915, 0.0, 3.821738], [1.829749, 0.0, 9.381506], [9.310986, 1.5195, 3.79464], [7.90382, 1.5195, 9.354408], [10.857076, 0.0, 1.156322], [9.44991, 0.0, 6.71609], [8.042744, 0.0, 12.275858], [4.765318, 1.5195, 1.150138], [3.358152, 1.5195, 6.709906], [14.204986, 1.5195, 12.269674], [12.243757, 0.0, 4.403445], [10.836591, 0.0, 9.963213], [6.081516, 1.5195, 4.40963], [4.67435, 1.5195, 9.969398], [9.911728, 0.0, 17.405987], [8.541746, 0.0, 23.049967], [3.850511, 1.5195, 17.174129], [14.734529, 1.5195, 22.818109], [13.596452, 0.0, 18.08004], [12.22647, 0.0, 23.72402], [7.753683, 1.5195, 18.221936], [6.383701, 1.5195, 23.865916], [5.47189, 0.0, 19.314928], [16.355908, 0.0, 24.958908], [11.358796, 1.5195, 19.172702], [9.988814, 1.5195, 24.816682], [10.782418, 0.0, 14.248211], [9.412436, 0.0, 19.892191], [8.042454, 0.0, 25.536171], [4.729181, 1.5195, 14.416712], [15.613199, 1.5195, 20.060692], [14.243217, 1.5195, 25.704672], [14.456585, 0.0, 15.172173], [13.086603, 0.0, 20.816153], [11.716621, 0.0, 26.460133], [8.478556, 1.5195, 15.325655], [7.108574, 1.5195, 20.969635], [5.738592, 1.5195, 26.613615], [6.353614, 0.0, 16.141586], [4.983632, 0.0, 21.785566], [15.86765, 0.0, 27.429546], [12.283117, 1.5195, 15.976275], [10.913135, 1.5195, 21.620255], [9.543153, 1.5195, 27.264235], [15.680976, 0.0, 18.514658], [14.310994, 0.0, 24.158638], [9.562273, 1.5195, 18.530838], [8.192291, 1.5195, 24.174818], [12.594348, 0.0, 14.871874], [11.224366, 0.0, 20.515854], [9.854384, 0.0, 26.159834], [6.632173, 1.5195, 15.044038], [5.262191, 1.5195, 20.688018], [16.146209, 1.5195, 26.331998], [6.75024, 0.0, 17.940365], [5.380258, 0.0, 23.584345], [12.605561, 1.5195, 17.778437], [11.235579, 1.5195, 23.422417], [9.474062, 0.0, 15.608316], [8.10408, 0.0, 21.252296], [6.734098, 0.0, 26.896276], [3.203716, 1.5195, 15.489337], [14.087734, 1.5195, 21.133317], [12.717752, 1.5195, 26.777297]]}, "structure_after_relaxing_A": {"symbols": ["O", "O", "O", "O", "O", "O", "O", "O", "O", "O", "O", "O", "O", "O", "O", "O", "O", "O", "O", "O", "O", "O", "O", "O", "O", "O", "O", "O", "O", "O", "Al", "Al", "Al", "Ga", "Ga", "Ga", "Al", "Al", "Ga", "Ga", "Ga", "Ga", "Ga", "Ga", "Ga", "Ga", "Ga", "Ga", "Ga", "Ga", "O", "O", "O", "O", "O", "O", "O", "O", "O", "O", "O", "O", "O", "O", "O", "O", "O", "O", "O", "O", "O", "O", "O", "O", "O", "O", "O", "O", "O", "O", "In", "In", "Al", "Al", "Al", "Al", "Al", "Al", "Al", "Al", "Ga", "Ga", "Ga", "Ga", "Ga", "Ga", "Ga", "Ga", "Ga", "Ga"], "cell": [[12.254, 0.0, 0.0], [0.0, 3.039, 0.0], [5.31113, 0.0, 28.00937]], "positions": [[1.88108, 0.0, 0.597759], [12.714432, 0.0, 6.171281], [11.291164, 0.0, 11.737754], [7.889777, 1.5195, 0.639945], [6.508676, 1.5195, 6.195943], [5.14176, 1.5195, 11.776455], [5.754549, 0.0, 1.401561], [4.363523, 0.0, 7.00001], [2.998366, 0.0, 12.593577], [11.863908, 1.5195, 1.469059], [10.452419, 1.5195, 7.005281], [9.026036, 1.5195, 12.566919], [9.442021, 0.0, 2.369982], [8.038947, 0.0, 7.941129], [6.669552, 0.0, 13.597667], [3.417905, 1.5195, 2.449934], [2.010784, 1.5195, 8.020483], [12.855099, 1.5195, 13.561277], [1.402348, 0.0, 3.176647], [12.247555, 0.0, 8.738175], [7.422765, 1.5195, 3.094884], [6.021717, 1.5195, 8.65882], [5.078386, 0.0, 4.109136], [3.668979, 0.0, 9.679293], [11.238354, 1.5195, 4.121079], [9.834082, 1.5195, 9.674022], [8.979236, 0.0, 4.948254], [7.568467, 0.0, 10.518007], [2.930992, 1.5195, 4.923593], [13.792881, 1.5195, 10.493287], [7.594627, 0.0, 1.747618], [6.202752, 0.0, 7.297798], [4.860376, 0.0, 12.898984], [1.536033, 1.5195, 1.755005], [12.382681, 1.5195, 7.324896], [10.942562, 1.5195, 12.890668], [3.235043, 0.0, 3.817727], [1.829749, 0.0, 9.381506], [9.315475, 1.5195, 3.791441], [7.90382, 1.5195, 9.354408], [10.86774, 0.0, 1.148928], [9.44991, 0.0, 6.71609], [8.023899, 0.0, 12.300277], [4.740626, 1.5195, 1.115003], [3.358152, 1.5195, 6.709906], [14.232127, 1.5195, 12.276695], [12.243757, 0.0, 4.403445], [10.833382, 0.0, 9.968803], [6.081516, 1.5195, 4.40963], [4.682189, 1.5195, 9.986336], [9.886423, 0.0, 17.392803], [8.541746, 0.0, 23.049967], [3.887791, 1.5195, 17.168918], [14.734529, 1.5195, 22.818109], [13.596452, 0.0, 18.08004], [12.219646, 0.0, 23.713176], [7.753683, 1.5195, 18.221936], [6.391587, 1.5195, 23.882193], [5.47189, 0.0, 19.314928], [16.337799, 0.0, 24.933306], [11.358796, 1.5195, 19.172702], [10.00556, 1.5195, 24.836369], [10.806314, 0.0, 14.30014], [9.412436, 0.0, 19.892191], [8.071887, 0.0, 25.55231], [4.710887, 1.5195, 14.267596], [15.613199, 1.5195, 20.060692], [14.22739, 1.5195, 25.724587], [14.494442, 0.0, 15.231946], [13.086603, 0.0, 20.816153], [11.772654, 0.0, 26.481972], [8.421207, 1.5195, 15.272771], [7.108574, 1.5195, 20.969635], [5.703311, 1.5195, 26.586888], [6.310905, 0.0, 16.112108], [4.983632, 0.0, 21.785566], [15.810707, 0.0, 27.372268], [12.300976, 1.5195, 15.988602], [10.913135, 1.5195, 21.620255], [9.638977, 1.5195, 27.323201], [15.680976, 0.0, 18.514658], [14.28185, 0.0, 24.162768], [9.562273, 1.5195, 18.530838], [8.213362, 1.5195, 24.181605], [12.647643, 0.0, 14.905651], [11.224366, 0.0, 20.515854], [9.902732, 0.0, 26.202471], [6.544922, 1.5195, 14.992985], [5.262191, 1.5195, 20.688018], [16.115416, 1.5195, 26.285695], [6.73913, 0.0, 17.919901], [5.380258, 0.0, 23.584345], [12.613833, 1.5195, 17.783194], [11.235579, 1.5195, 23.422417], [9.428557, 0.0, 15.599104], [8.10408, 0.0, 21.252296], [6.707543, 0.0, 26.834148], [3.267412, 1.5195, 15.460114], [14.087734, 1.5195, 21.133317], [12.748898, 1.5195, 26.882302]]}}, "run_times": ["r²SCAN relaxation of a strained layer in the DFT code, 2 runs (20 atoms): 18 to 32 s each on 16 vCPUs (AMD EPYC).", "r²SCAN bands and permittivity of a strained layer in the DFT code, 2 runs (20 atoms): 69 to 79 s each on 16 vCPUs (AMD EPYC).", "r²SCAN, HSE06, dielectric-dependent hybrid and spin–orbit levels of a strained layer in the DFT code, 2 runs (20 atoms): 55 to 87 s each on 16 vCPUs (AMD EPYC).", "r²SCAN relaxation of the superlattice (100 atoms): 63 s on 16 vCPUs (AMD EPYC)."]}